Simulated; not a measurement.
{"series": "Exchange of hydroxide, oxide or water for C₆H₆O₃, to give M(VI) with 1 × maltolate, at a net charge of −2", "what_changes": "the element M", "about": "These values are gathered from the members' own records, and the series may have further members that aren't given here. A pair of members is compared in the methods that have both. The methods disagree on it if two put it in opposite orders, each by more than any stated margin, and it's otherwise too close to tell if one is within that margin. Signs are counted likewise. A percentage is null where the mean size is within the margin. Agreement between methods doesn't show that they're right.", "quantities": [{"quantity": "log₁₀ K of exchange, with 12 outer waters", "methods_and_checks": ["Single points in def2-TZVPD and SMD water, with any CCSD(T) in a local approximation (DLPNO) and near its basis limit, on B3LYP-D4's structures and vibrations of the lowest forms that a learned potential proposed, at 25 °C. Any CCSD(T) has ωB97M-V's outer waters. All methods share their arrangements, which scatter by about 6 kJ/mol a solute, so small differences between members may be chance. We found too few measured constants of this sort to check it. As a rough guide, this is the check of our binding constants. Against 553 binding constants that were measured, or follow from measured constants, ωB97M-V's values with 12 outer waters were 2.5 powers of ten off on average (50% of their mean size), with a mean error of +1.8.", "The local approximation can err more for a metal's oxo ions than for other species. On seven such reactions it was within 0.04 eV of canonical CCSD(T) for four, and off by 1.0, 2.2 and 2.3 powers of ten for the rest, the last being for HMnO₄'s pKa with no outer waters, which it puts at −2.0 against the canonical −4.3 (about 50% off)."], "members": [{"member": "Mo", "note": "[MoO₄]²⁻ + C₆H₆O₃ ⇌ [MoO₃(C₆H₅O₃)(OH)]²⁻.", "ωB97M-V": -1.4, "PBE0-D3(BJ)": -3.6, "r²SCAN-D4": 0.3, "CCSD(T)": 1.2}, {"member": "W", "note": "[WO₄]²⁻ + C₆H₆O₃ ⇌ [WO₃(C₆H₅O₃)(OH)]²⁻.", "ωB97M-V": 1.9, "PBE0-D3(BJ)": -0.8, "r²SCAN-D4": 2.4, "CCSD(T)": 2.7}], "agreement": {"margin": 0.5, "all methods": {"on_each_member's_sign": {"agree": 0, "disagree": 2}, "on_each_pair's_order": {"agree": 1, "disagree": 0}}, "PBE0-D3(BJ) against ωB97M-V": {"on_each_member's_sign": {"agree": 1, "disagree": 1}, "on_each_pair's_order": {"agree": 1, "disagree": 0}, "mean_difference": -2.45, "mean_absolute_difference_as_percent_of_the_mean_size": 148.5, "mean_absolute_difference_in_changes_between_members_as_percent_of_their_mean_size": 15.2}, "r²SCAN-D4 against ωB97M-V": {"on_each_member's_sign": {"agree": 1, "disagree": 0, "too_close_to_tell": 1}, "on_each_pair's_order": {"agree": 1, "disagree": 0}, "mean_difference": 1.1, "mean_absolute_difference_as_percent_of_the_mean_size": 66.7, "mean_absolute_difference_in_changes_between_members_as_percent_of_their_mean_size": 36.4}, "CCSD(T) against ωB97M-V": {"on_each_member's_sign": {"agree": 1, "disagree": 1}, "on_each_pair's_order": {"agree": 1, "disagree": 0}, "mean_difference": 1.7, "mean_absolute_difference_as_percent_of_the_mean_size": 103.0, "mean_absolute_difference_in_changes_between_members_as_percent_of_their_mean_size": 54.5}}}, {"quantity": "log₁₀ K of exchange, with no outer waters", "methods_and_checks": ["Single points in def2-TZVPD and SMD water, with any CCSD(T) in a local approximation (DLPNO) and near its basis limit, on B3LYP-D4's structures and vibrations of the lowest forms that a learned potential proposed, at 25 °C. Each species' form was chosen by ωB97M-V, allowing for outer waters, and so needn't be its lowest without them, or in another method. We found too few measured constants of this sort to check it. As a rough guide, this is the check of our binding constants. Against 553 binding constants that were measured, or follow from measured constants, ωB97M-V's values with no outer waters were 9.3 powers of ten off on average (185% of their mean size), with a mean error of +9.3.", "The local approximation can err more for a metal's oxo ions than for other species. On seven such reactions it was within 0.04 eV of canonical CCSD(T) for four, and off by 1.0, 2.2 and 2.3 powers of ten for the rest, the last being for HMnO₄'s pKa with no outer waters, which it puts at −2.0 against the canonical −4.3 (about 50% off)."], "members": [{"member": "Mo", "note": "[MoO₄]²⁻ + C₆H₆O₃ ⇌ [MoO₃(C₆H₅O₃)(OH)]²⁻.", "ωB97M-V": -6.5, "PBE0-D3(BJ)": -7.7, "r²SCAN-D4": -4.6, "LC-ωPBE-D3(BJ)": -7.3, "CCSD(T)": -3.8}, {"member": "W", "note": "[WO₄]²⁻ + C₆H₆O₃ ⇌ [WO₃(C₆H₅O₃)(OH)]²⁻.", "ωB97M-V": -2.6, "PBE0-D3(BJ)": -3.8, "r²SCAN-D4": -1.1, "LC-ωPBE-D3(BJ)": -3.1, "CCSD(T)": -1.8}], "agreement": {"margin": 0.5, "all methods": {"on_each_member's_sign": {"agree": 2, "disagree": 0}, "on_each_pair's_order": {"agree": 1, "disagree": 0}}, "PBE0-D3(BJ) against ωB97M-V": {"on_each_member's_sign": {"agree": 2, "disagree": 0}, "on_each_pair's_order": {"agree": 1, "disagree": 0}, "mean_difference": -1.2, "mean_absolute_difference_as_percent_of_the_mean_size": 26.4, "mean_absolute_difference_in_changes_between_members_as_percent_of_their_mean_size": 0.0}, "r²SCAN-D4 against ωB97M-V": {"on_each_member's_sign": {"agree": 2, "disagree": 0}, "on_each_pair's_order": {"agree": 1, "disagree": 0}, "mean_difference": 1.7, "mean_absolute_difference_as_percent_of_the_mean_size": 37.4, "mean_absolute_difference_in_changes_between_members_as_percent_of_their_mean_size": 10.3}, "LC-ωPBE-D3(BJ) against ωB97M-V": {"on_each_member's_sign": {"agree": 2, "disagree": 0}, "on_each_pair's_order": {"agree": 1, "disagree": 0}, "mean_difference": -0.65, "mean_absolute_difference_as_percent_of_the_mean_size": 14.3, "mean_absolute_difference_in_changes_between_members_as_percent_of_their_mean_size": 7.7}, "CCSD(T) against ωB97M-V": {"on_each_member's_sign": {"agree": 2, "disagree": 0}, "on_each_pair's_order": {"agree": 1, "disagree": 0}, "mean_difference": 1.75, "mean_absolute_difference_as_percent_of_the_mean_size": 38.5, "mean_absolute_difference_in_changes_between_members_as_percent_of_their_mean_size": 48.7}}}, {"quantity": "the product's shortest bond from the centre to that ligand, in Å", "methods_and_checks": ["B3LYP-D4 in C-PCM water, with no outer waters. Each species' form was chosen by ωB97M-V, allowing for outer waters, and so needn't be its lowest without them, or in another method."], "members": [{"member": "Mo", "note": "In [MoO₃(C₆H₅O₃)(OH)]²⁻.", "B3LYP-D4": 2.211}, {"member": "W", "note": "In [WO₃(C₆H₅O₃)(OH)]²⁻.", "B3LYP-D4": 2.193}]}]}